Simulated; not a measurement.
{"formula": "ZnSiAsP", "space_group": "I2_12_12_1", "property": "point defect", "of": {"defect": "Al on Zn's site"}, "method": {"name": "r²SCAN supercell at one k-point, searched from several starting structures in PBEsol, corrected for its size, and set against HSE06's band edges", "program": "VASP 6.6.1, with our DFT code for the band edges and the permittivity, and pydefect 0.10.1 for the correction"}, "notes": ["Charges from +1 to −1 were calculated, in a supercell of 48 atoms whose images lie 10.2 Å apart. There, at one mean-value k-point, away from Γ, VASP relaxed eleven defect structures with PBEsol, and then, with r²SCAN, the best at each charge that the defect held. A relaxation stops, often at its first step in the second functional, once it is predicted to gain under 4 meV more in the first or 8 meV in the second, and that gain is counted. One that runs out of steps may have up to 50 meV left. The size correction (after Kumagai and Oba) uses a static permittivity of 11.9.", "Only the nearest neighbours are listed, so longer bonds may be left out.", "The remaining notes are on the crystal's structure and ground state.", "The gap in r²SCAN is typically 20 to 30% too narrow, by our tests."], "structure": {"cell": {"a": 5.471, "b": 5.509, "c": 10.694}, "sites": [["Zn", "4c", 0, 0.25, 0.1175], ["Si", "4c", 0, 0.25, 0.6213], ["As", "4a", 0.26, 0, 0.25], ["P", "4b", 0.25, 0.5197, 0]], "relaxed_in": "r²SCAN", "starting_structure": "a calculated one from the Materials Project"}, "values": {"host_band_gap_eV": 1.81, "stable_charges": [1, 0], "transition_levels": [{"charges": "+1/0", "above_valence_band_eV": 1.78, "below_conduction_band_eV": 0.04, "kind": "shallow donor"}], "formation_energy_with_fermi_level_at_valence_band_top_eV": {"+1": -0.59, "0": 1.19, "-1": 3.41}, "formation_energy_with_fermi_level_in_mid_gap_eV": 0.32, "growth_for_these_energies": {"favours_the_defect": "most", "chemical_potentials_from_elements_at_0_K_eV": {"Al": -1.0, "Zn": -0.62}, "in_equilibrium_with": ["the phases into which the crystal would decompose, in its place", "solid ZnSiAs₂ from the Materials Project", "solid AlAs from the Materials Project", "solid SiAs (structure by analogy)"]}}, "ground_state": {"method": "r²SCAN", "program": "our DFT code", "energy_above_hull_meV_per_atom": 8, "magnetic_order": "none"}, "notes_on_the_results": {"notes": ["Aligned by the mean electrostatic potential, HSE06's valence-band top lies 0.27 eV below r²SCAN's, and its conduction-band bottom 0.13 eV above r²SCAN's, whose gap is 1.41 eV with the supercell's settings. Unless it is said below, a deep level stays put while those edges move, so its depth changes by that edge's shift.", "The level (+1/0) is shallow: no deeper state of its electron was found by a search that began in PBEsol, and a hydrogen-like model with a calculated band mass of 0.37 free-electron masses binds it by roughly 0.035 eV. No negative state was found to be stable in the gap (though the crossing (+1/−1) lies only 0.18 eV inside the conduction band).", "At a charge of +1, it has 2 P at 2.40 Å and 2 As at 2.44 Å, where Zn had 2 P at 2.38 Å and 2 As at 2.44 Å.", "At a charge of −1 it or the atoms near it can rearrange, but the best such structure that was found misses being stable by 0.40 eV where it comes nearest: it has 2 P at 2.39 to 2.42 Å, 2 As at 2.44 to 2.59 Å and 1 Si at 2.60 Å, where Zn had 2 P at 2.38 Å and 2 As at 2.44 Å, and lies 0.3 Å off the site, and one Si atom has moved 1.1 Å towards the defect's site.", "These energies put the crystal 8 meV per atom above its competing phases of other formulas, which is within the functional's error, so it is taken as level with them, which narrows the chemical potentials' range or fixes them.", "At a charge of −1 the extra electrons spread widely from each of the search's usual starting structures that settled in PBEsol, whose conduction band lies too low. So four distorted starting structures were relaxed again at a k-point where that band lies 0.42 eV higher. The lowest structure that kept those electrons localised was relaxed in r²SCAN at the usual k-point, and kept them there too.", "With the Fermi level less than 0.59 eV above the valence-band top its energy is below zero, so it would form until it had pushed the Fermi level back."], "on_the_method": {"known_error": "Twenty donors' levels were 0.15 eV from measured ones on average, but the seven deeper than 0.1 eV were 0.4 off and the worst 1.4; formation energies were 0.5 eV off for Schottky and Frenkel pairs, nearly all in halides, and a like calculation of neutral oxygen vacancies was 0.8 eV off."}}, "run_times": {"this_property": ["Our DFT code, r²SCAN single point (8 atoms, 72 k-points): 11 s on 4 vCPUs (Intel Xeon Platinum 8259CL).", "Our DFT code, HSE06 single point with band energies (8 atoms, 5×5×5 k-mesh, bands at 3 k-points): 69 s on 16 vCPUs (AMD EPYC).", "Our DFT code, r²SCAN single point with band energies (8 atoms, 128 k-points, bands at 4 k-points): 10 s on 4 vCPUs (AMD EPYC).", "Our DFT code, r²SCAN DFPT Γ-point phonons, permittivity and Born charges with their ground state (8 atoms, 128 k-points, 432-point k-mesh for the density and further k-points of its own for the field's response): 43 s on 16 vCPUs (AMD EPYC).", "pydefect, finite-size charge corrections, 11 runs: 2 to 3 s each on 4 vCPUs, summing to 25 s.", "Its runs, timed or not, include those on the perfect crystal, and any on an element, but not those behind its hull of competing phases."]}}